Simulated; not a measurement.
{"formula": "CoFeP2O7", "space_group": "P1", "property": "surface energy and band edges", "of": {"face": "(0 1 -1)", "terminations": ["Fe, with 2 O at 0.37 Å beneath it as cut", "Co, with 2 O at 0.29 Å beneath it as cut"]}, "method": {"name": "r²SCAN+U (U = 2.3 eV on Co and 2.5 eV on Fe) on a slab", "program": "dft"}, "notes": ["The cut breaks 6.9 Co–O (2.00 to 2.14 Å) and 6.9 Fe–O (2.04 to 2.13 Å) bonds per nm², for the two new faces together.", "The slab's two sides differ, so its energy and stress are their means, and any pair of numbers is in the order of the terminations.", "With a U, the d or f electrons at a face may have several states, and no other was sought.", "The slab is bare and stoichiometric. A learned potential (PET-OMat) chose its cut.", "The remaining notes are on the crystal's structure and ground state.", "In our tests on oxides, the gap in r²SCAN with a U missed measured ones by 0.5 eV on average, and was about as often too wide as too narrow.", "r²SCAN+U can choose the wrong magnetic order, or give one to a crystal that really has none."], "caution": "Some of these results are doubtful; see the notes after them.", "structure": {"cell": {"a": 4.496, "b": 5.243, "c": 5.432, "alpha": 103.83, "beta": 97.75, "gamma": 98.6}, "sites": [["Co", "1a", 0, 0, 0], ["Fe", "1a", 0.0317, 0.369, 0.6108], ["P", "1a", 0.4172, 0.8991, 0.5319], ["P", "1a", 0.6012, 0.4642, 0.1043], ["O", "1a", 0.2368, 0.0551, 0.3836], ["O", "1a", 0.224, 0.7646, 0.6942], ["O", "1a", 0.2988, 0.3052, 0.9403], ["O", "1a", 0.5021, 0.6556, 0.3393], ["O", "1a", 0.7235, 0.065, 0.6831], ["O", "1a", 0.7804, 0.6278, 0.9597], ["O", "1a", 0.7908, 0.2941, 0.2272]], "relaxed_in": "r²SCAN+U (U = 2.3 eV on Co and 2.5 eV on Fe)", "starting_structure": "a calculated one from the Open Quantum Materials Database", "slab": {"atoms": 110, "thickness_A": 21.0, "surface_cell": {"a": 4.5, "b": 12.9, "gamma": 83.5}}}, "values": {"mean_surface_energy_J_per_m2": null, "ionisation_energy_eV": null, "electron_affinity_eV": null}, "ground_state": {"method": "r²SCAN+U", "program": "dft", "energy_above_hull_meV_per_atom": 5, "magnetic_order": "antiferromagnetic"}, "notes_on_the_results": {"notes": ["Those differ slightly, which adds to the error of any difference between the runs, and can by itself fail a check.", "As cut, the slab has an electric field inside, from a polar cut or from charge that passes between its sides, and it wasn't relaxed. Another termination of this face needn't have one. Such a field tilts a slab's levels, and makes its energy depend on its thickness. So its figures are unreliable, and none is given as a value."], "on_the_method": {"known_error": "None applies, since it gives no value."}}, "run_times": {"this_property": ["The learned potential PET-OMat, first guess at the structure, which DFT may not use (22 atoms): 9 s on 4 vCPUs (Intel Xeon).", "The learned potential PET-OMat, screening and relaxations of candidate slabs, 4 runs: from 2.2 min (at most 96 atoms, 1 face) to 8.2 min (at most 96 atoms, 12 faces) on 16 vCPUs, summing to 19 min.", "r²SCAN+U single point, 7 runs (spin-polarised): from 11 s (22 atoms, 50 k-points) to 28 min (110 atoms, 65 k-points, cell with vacuum) on 16 vCPUs (AMD EPYC), summing to 40 min.", "r²SCAN+U single point, with its SCF unconverged (66 atoms, 20 k-points, spin-polarised, cell with vacuum): 20 min on 16 vCPUs (AMD EPYC).", "r²SCAN+U single point (66 atoms, 20 k-points, spin-polarised, cell with vacuum): 12 min on 32 vCPUs (AMD EPYC).", "r²SCAN+U single point with band energies (22 atoms, 32 k-points, bands at 1 k-point, spin-polarised): 10 s on 16 vCPUs (AMD EPYC).", "HSE06 single point with band energies (22 atoms, 32 k-points, bands at 4 k-points, spin-polarised): 64 s on 16 vCPUs (AMD EPYC).", "Together these used 28 vCPU-hours.", "These runs were for 3 cuts of its faces together."]}}